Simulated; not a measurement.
{"formula": "KLiAg2I4", "space_group": "I222", "property": "effective masses", "method": {"name": "r²SCAN+rVV10 without spin–orbit coupling or phonons, as the bare bands' conductivity masses, averaged over each edge's carriers at 300 K", "program": "The DFT code and BoltzTraP2 26.3.1", "known_error": "In our tests against HSE06 with spin–orbit coupling, r²SCAN's mean masses were 8% off for the electrons of 12 semiconductors and 13% off for the holes of nine, which were mostly too light."}, "notes": ["A carrier's mass is the harmonic mean over directions.", "The distance to the next band is the least at one k-point, among the states within 0.1 eV of the edge.", "Spin–orbit coupling on its heavy atoms can change the masses markedly.", "Coordinates of k are in the reciprocal axes of the conventional cell.", "The remaining notes are on the crystal's structure and ground state.", "r²SCAN+rVV10 puts Cu's and Ag's filled d levels too high, so such a compound's gap is typically 1 to 2 eV too narrow, and can close."], "structure": {"cell": {"a": 7.641, "b": 8.124, "c": 8.707}, "sites": [["K", "2a", 0, 0, 0], ["Li", "2c", 0, 0, 0.5], ["Ag", "4j", 0, 0.5, 0.1667], ["I", "8k", 0.2164, 0.2016, 0.3348]], "relaxed_in": "r²SCAN+rVV10", "starting_structure": "a calculated one from the Alexandria database"}, "values": {"electron_mass_mₑ": 0.43, "electron_masses_by_direction_mₑ": {"along a": 0.31, "along b": 0.38, "along c": 0.85}, "electron_density_of_states_mass_mₑ": 0.45, "effective_density_of_conduction_states_at_300_K_per_cm3": 7.6e+18, "conduction_bottom_at": "Γ", "distance_to_the_next_conduction_band_eV": 1.94, "hole_mass_mₑ": 0.54, "hole_masses_by_direction_mₑ": {"along b": 0.41, "along a": 0.52, "along c": 0.86}, "hole_density_of_states_mass_mₑ": 0.55, "effective_density_of_valence_states_at_300_K_per_cm3": 1e+19, "valence_top_at": "zone-boundary point k = (0, 0, 1)", "distance_to_the_next_valence_band_eV": 1.13}, "ground_state": {"method": "r²SCAN+rVV10", "program": "dft", "energy_above_hull_meV_per_atom": 34, "magnetic_order": "none"}, "run_times": {"this_property": ["r²SCAN+rVV10 single point with band energies (8 atoms, 32 k-points, bands at 38 k-points): 16 s on 4 vCPUs (AMD EPYC).", "r²SCAN+rVV10 single point with band energies, 5 runs (8 atoms, 32 k-points): from 8 s (bands at 118 k-points) to 17 s (bands at 320 k-points) on 16 vCPUs, summing to 70 s.", "BoltzTraP2, band interpolation and Boltzmann transport (8 atoms, 2 bands, 422 irreducible k-points): 10 s on 4 vCPUs (Intel Xeon).", "Together these used 20 vCPU-minutes."]}}